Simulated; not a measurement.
{"formula": "La2ScTaO7", "space_group": "Imma", "property": "large polarons", "method": {"name": "r²SCAN, by Fröhlich's model and Feynman's solution of it, from the band masses, the Born charges and the vibrations at Γ", "program": "dft", "known_error": "In our tests on six simple semiconductors and halides, the electrons' coupling lay within 20% of the value that follows from measurements in five (listed by Devreese, arXiv:cond-mat/0004497) and was half of it in CuCl (whose measured phonon we took from memory), and holes, edges of d or f bands and compounds of Pb, Bi or Po weren't tested."}, "notes": ["Spin–orbit coupling is left out. Where an edge is made of the levels of Ta, other than s levels, it can change that carrier's mass severalfold, and the other values change with the mass.", "Masses are in electron masses, at the polar phonons' energy from each band edge, and α is the Fröhlich coupling. The model leaves out short-range forces, which can trap a carrier whatever its α.", "Here k is in the reciprocal vectors of the cell that is given.", "The remaining notes are on the crystal's structure and ground state.", "In a wide-gap oxide of Ti, V, Nb, Ta, Mo or W, the gap in r²SCAN is typically 0 to 15% below the measured edge of absorption, by our tests."], "values": {"electron_frohlich_coupling": null, "electron_polaron_binding_meV": null, "electron_polaron_mass_m_e": null, "hole_frohlich_coupling": null, "hole_polaron_binding_meV": null, "hole_polaron_mass_m_e": null, "mean_longitudinal_polar_phonon_meV": 69}, "structure": {"cell": {"a": 7.511, "b": 7.59, "c": 10.667}, "sites": [["La", "4a", 0, 0, 0], ["La", "4c", 0.25, 0.25, 0.25], ["Sc", "4d", 0.25, 0.25, 0.75], ["Ta", "4b", 0, 0, 0.5], ["O", "4e", 0, 0.25, 0.1281], ["O", "4e", 0, 0.25, 0.4371], ["O", "4e", 0, 0.25, 0.8415], ["O", "16j", 0.1931, 0.0375, 0.624]], "relaxed_in": "r²SCAN", "starting_structure": "a guess, made by putting other elements into another crystal's structure, and relaxing or resizing it with learned potentials"}, "ground_state": {"method": "r²SCAN", "program": "dft", "energy_above_hull_meV_per_atom": 0, "magnetic_order": "none"}, "notes_on_the_results": {"notes": ["ε∞ is 4.53 and ε₀ is 36.3, and 1/ε∞ − 1/ε₀, as a mean over directions, is 0.193. The longitudinal polar modes that screen most lie between 38 and 85 meV.", "Electrons, at the zone-boundary point k = (0.5, 0, 0.5): the conductivity mass is 1.4, and α uses ⟨√m⟩² = 1.9. Summed over the polar modes, α is 3.79, and with a mean phonon of 69 meV the length √(ħ/2mω) is 5.4 Å. The polaron is bound by 277 meV, and its mass is 4.4. With the band's anisotropy, the coupling is taken to add to the polaron's mass as α = 4.56 would in a round band. By direction and band, the masses run from about 0.94 to 13 or more, so one mass stands for them only roughly. So heavy a carrier, with so short a length, may really be a small polaron, which this model doesn't describe. None of these numbers for the electrons counts as a value, since in r²SCAN another valley at Γ, or a flat stretch of the band, lies within 0.05 eV of their edge, and the model leaves that out.", "Holes, at the zone-boundary point k = (0, 0, 1): the conductivity mass is 1.6, and α uses ⟨√m⟩² = 1.9. Summed over the polar modes, α is 3.80, and with a mean phonon of 69 meV the length √(ħ/2mω) is 5.4 Å. The polaron is bound by 277 meV, and its mass is 4.7. With the band's anisotropy, the coupling is taken to add to the polaron's mass as α = 4.30 would in a round band. By direction and band, the masses run from about 0.92 to 3.3 or more, so one mass stands for them only roughly. So heavy a carrier, with so short a length, may really be a small polaron, which this model doesn't describe. None of these numbers for the holes counts as a value, since in r²SCAN another valley at Γ, or a flat stretch of the band, lies within 0.05 eV of their edge, and the model leaves that out."]}, "run_times": {"this_property": ["r²SCAN DFPT Γ-point phonons, permittivity and Born charges with their ground state (22 atoms, 3×3×3 k-mesh, further k-points of its own for the field's response): 99 s on 16 vCPUs (Intel Xeon).", "r²SCAN single point with band energies, 2 runs (22 atoms, 3×3×3 k-mesh): 15 s (bands at 56 k-points) and 22 s (bands at 105 k-points) on 16 vCPUs (Intel Xeon).", "r²SCAN single point with band energies, 2 runs (22 atoms, 3×3×3 k-mesh, bands at 4 k-points): 13 to 24 s each on 4 vCPUs (Intel Xeon).", "Together these used 39 vCPU-minutes."]}}